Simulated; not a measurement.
{"material": "amorphous As₃₉Te₆₁", "nominal_atomic_percent": {"As": 39.0, "Te": 61.0}, "how_its_cells_were_made": "A learned potential (a NEP) cooled 6 melts of about 100 atoms (starting temperature 1200 K) at 0.7 K/ps, under 0.3 GPa, and another, PET-MAD, annealed them. VASP, in r²SCAN+rVV10 without spin, then relaxed each glass's atoms and volume at 0 K. The melts were cooled under a load, which was chosen to bring six trial glasses near their measured densities. So fast a quench leaves more disorder than a real glass has, and the composition may really crystallise or unmix.", "cell": "Number 2 of 6. One cell's values scatter about the glass's.", "atoms_in_the_cell": {"As": 40, "Te": 62}, "structure": {"method": "A learned potential's quench, last relaxed in r²SCAN+rVV10 by our DFT code.", "cubic_cell_side_angstrom": 15.021, "positions_angstrom": {"As": [[11.07, 10.26, 6.63], [8.31, 12.94, 1.02], [3.19, 14.04, 10.79], [10.04, 10.86, 13.91], [9.36, 6.68, 6.49], [1.65, 2.43, 5.1], [13.41, 0.38, 4.35], [6.11, 13.9, 1.62], [12.54, 10.45, 11.4], [14.26, 2.71, 4.69], [4.15, 4.45, 9.82], [1.96, 2.99, 1.75], [7.74, 1.44, 14.73], [14.05, 8.88, 1.23], [11.19, 4.05, 0.9], [0.79, 6.73, 10.9], [1.33, 0.83, 6.96], [5.12, 11.63, 11.47], [3.0, 10.61, 12.38], [1.25, 7.86, 5.52], [14.63, 9.7, 5.43], [13.11, 9.09, 3.52], [2.53, 13.04, 8.62], [1.41, 8.64, 1.79], [11.18, 14.17, 14.16], [1.02, 6.71, 3.3], [5.67, 7.41, 1.21], [14.13, 0.05, 1.92], [11.59, 12.66, 10.72], [4.74, 7.42, 12.22], [8.75, 14.61, 9.31], [9.24, 8.08, 8.51], [3.99, 6.93, 2.99], [4.12, 8.26, 14.55], [12.96, 8.66, 6.98], [1.98, 7.07, 14.95], [5.12, 8.21, 4.83], [11.98, 1.42, 13.56], [8.7, 14.28, 14.0], [6.64, 14.15, 7.93]], "Te": [[2.37, 8.19, 9.36], [6.86, 4.92, 5.1], [10.14, 3.1, 6.56], [7.43, 11.0, 14.41], [6.46, 9.72, 3.11], [2.85, 4.12, 7.52], [6.77, 5.87, 12.96], [14.49, 1.3, 10.69], [9.13, 7.45, 0.82], [1.9, 2.07, 14.28], [11.56, 14.51, 1.72], [13.41, 6.51, 3.46], [10.56, 2.56, 3.9], [2.49, 4.91, 11.79], [3.71, 14.48, 6.71], [4.57, 4.45, 3.57], [13.97, 2.5, 7.96], [13.95, 9.47, 9.36], [3.02, 9.79, 5.19], [4.94, 6.87, 9.21], [3.56, 11.02, 15.01], [8.18, 11.67, 6.67], [9.3, 3.47, 14.17], [0.31, 4.96, 8.17], [6.3, 12.04, 4.63], [14.06, 11.3, 0.17], [2.41, 0.81, 3.15], [7.49, 1.15, 11.01], [11.64, 5.44, 6.88], [7.3, 1.14, 2.25], [10.1, 13.99, 5.46], [9.97, 8.61, 4.85], [2.51, 13.68, 0.48], [11.73, 11.92, 4.65], [9.8, 5.22, 2.79], [10.38, 9.04, 12.02], [12.36, 5.25, 10.4], [0.27, 12.59, 2.28], [7.36, 0.93, 6.04], [14.31, 0.2, 13.53], [4.79, 2.13, 14.2], [2.22, 1.46, 10.92], [0.1, 13.92, 5.66], [8.1, 6.19, 9.92], [6.47, 9.36, 11.68], [0.54, 8.26, 13.13], [10.7, 9.69, 1.14], [10.05, 3.67, 10.38], [7.04, 9.25, 7.69], [11.48, 6.09, 14.29], [13.46, 4.54, 12.85], [4.56, 11.38, 8.88], [5.04, 14.34, 14.16], [12.93, 12.82, 8.43], [6.19, 3.23, 7.22], [5.7, 4.9, 0.36], [1.27, 12.47, 11.8], [9.07, 12.11, 10.19], [14.38, 3.22, 2.05], [5.23, 0.91, 9.3], [11.71, 0.14, 7.55], [11.29, 1.17, 11.04]]}}, "density": {"method": "The volume that VASP's r²SCAN+rVV10 gave after the learned potential's quench.", "known_error": "It was about 4% under the measured density in 32 chalcogenide glasses and films.", "g_per_cm3": 5.34}, "thermal_conductivity": {"method": "Calculated by the harmonic theory of Allen and Feldman, in r²SCAN+rVV10 without spin, by our plane-wave PAW DFT code. That relaxed the cell's atoms again at its volume, to 0.003 eV/Å, and found its force constants by perturbation theory, at 300 eV and Γ. They were interpolated to 4×4×4 wavevectors. The long-ranged forces of the Born charges are left out in this cell, where the filled and empty levels at that k-point, which may be a defect's, lie within 0.5 eV, and the levels there are smeared by 0.05 eV. A mode's diffusivity sums its couplings to the others by the heat flux, and we gave that sum's delta function a Gaussian's standard deviation of 0.29 meV, which is four spacings of the lower half of the modes. The modes have Bose–Einstein statistics, and the structure is frozen at every temperature. Anharmonicity, the long free paths of sound waves, any electrons' heat and a film's interfaces are left out.", "known_error": "It usually reads low, and it failed its check on changes. For about 35 chalcogenide glasses and films at room temperature, it gave a median of about 0.75 of the measured value, and 0.6 to 1.15 for eight in ten. Most bulk selenides read about 0.7, as did Ge₂Sb₂Te₅, the best-measured film, while one laboratory's films and two Te-rich glasses mostly read high. It followed the changes among bulk Ge–Ga–Se glasses, but among like tellurides it did worse than assuming none. Other temperatures are unchecked, and many such glasses soften or crystallise below 600 K.", "at_300_k_w_per_m_k": 0.132, "along_x_y_and_z_at_300_k_w_per_m_k": [0.138, 0.126, 0.13], "by_temperature_w_per_m_k": {"100 K": 0.124, "150 K": 0.129, "200 K": 0.13, "250 K": 0.131, "300 K": 0.132, "400 K": 0.132, "500 K": 0.132, "600 K": 0.132}}, "run_times": ["r²SCAN+rVV10 relaxation, perturbation theory and Allen–Feldman sums in our DFT code (102 atoms): 3,761 s on 16 vCPUs (AMD EPYC)."]}